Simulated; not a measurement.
{"series": "on bare Ta(110): WL₆ dissociates at its bond to L", "what_changes": "the ligand L", "about": "These values are gathered from the members' own records, and the series may have further members that aren't given here. A pair of members is compared in the methods that have both. The methods disagree on it if two put it in opposite orders, each by more than any stated margin, and it's otherwise too close to tell if one is within that margin. Signs are counted likewise. A percentage is null where the mean size is within the margin. Agreement between methods doesn't show that they're right.", "quantities": [{"quantity": "the adsorption energy, in eV", "methods_and_checks": ["Plane-wave PAW DFT on slabs in the DFT code, with no zero-point terms. A learned potential proposed the structures, r²SCAN+rVV10 converged them, and any other method is a single point on those. This sort of step missed our check against measurements. Against 10 barriers from the gas to the dissociation of H₂, CH₄ and NH₃ on elemental metals, derived from experiments, r²SCAN+rVV10 was off by 0.34 eV on average (55% of their mean size), and too low in 9. Of 24 differences over 0.3 eV between those cases, r²SCAN+rVV10 had the right sign in 24, and was off by 0.26 eV (35%) on average. Most of the references are for a rigid face, where ours relaxes. That of H₂ on Ru is on the way in from the gas, where ours is a later saddle. No precursor was checked. RPBE has no dispersion term, so can put a state that dispersion binds, as it does a large adsorbed molecule, far too high. The methods' agreement is therefore also counted without it."], "members": [{"member": "CO", "r²SCAN+rVV10": -10.3, "rev-vdW-DF2": -8.6, "RPBE": -5.56}, {"member": "F", "note": "Its own record lists a doubt.", "r²SCAN+rVV10": -3.08, "rev-vdW-DF2": -2.32, "RPBE": -0.98}], "agreement": {"margin": 0.03, "all methods but RPBE": {"on_each_member's_sign": {"agree": 2, "disagree": 0}, "on_each_pair's_order": {"agree": 1, "disagree": 0}}, "all methods": {"on_each_member's_sign": {"agree": 2, "disagree": 0}, "on_each_pair's_order": {"agree": 1, "disagree": 0}}, "rev-vdW-DF2 against r²SCAN+rVV10": {"on_each_member's_sign": {"agree": 2, "disagree": 0}, "on_each_pair's_order": {"agree": 1, "disagree": 0}, "mean_difference": 1.23, "mean_absolute_difference_as_percent_of_the_mean_size": 18.4, "mean_absolute_difference_in_changes_between_members_as_percent_of_their_mean_size": 13.0}, "RPBE against r²SCAN+rVV10": {"on_each_member's_sign": {"agree": 2, "disagree": 0}, "on_each_pair's_order": {"agree": 1, "disagree": 0}, "mean_difference": 3.42, "mean_absolute_difference_as_percent_of_the_mean_size": 51.1, "mean_absolute_difference_in_changes_between_members_as_percent_of_their_mean_size": 36.6}}}, {"quantity": "the reaction energy, in eV", "methods_and_checks": ["Plane-wave PAW DFT on slabs in the DFT code, with no zero-point terms. A learned potential proposed the structures, r²SCAN+rVV10 converged them, and any other method is a single point on those. This sort of step missed our check against measurements. Against 10 barriers from the gas to the dissociation of H₂, CH₄ and NH₃ on elemental metals, derived from experiments, r²SCAN+rVV10 was off by 0.34 eV on average (55% of their mean size), and too low in 9. Of 24 differences over 0.3 eV between those cases, r²SCAN+rVV10 had the right sign in 24, and was off by 0.26 eV (35%) on average. Most of the references are for a rigid face, where ours relaxes. That of H₂ on Ru is on the way in from the gas, where ours is a later saddle. No precursor was checked. RPBE has no dispersion term, so can put a state that dispersion binds, as it does a large adsorbed molecule, far too high. The methods' agreement is therefore also counted without it."], "members": [{"member": "CO", "r²SCAN+rVV10": -9.79, "rev-vdW-DF2": -8.12, "RPBE": -5.14}, {"member": "F", "note": "Its own record lists a doubt.", "r²SCAN+rVV10": -5.06, "rev-vdW-DF2": -4.17, "RPBE": -2.82}], "agreement": {"margin": 0.03, "all methods but RPBE": {"on_each_member's_sign": {"agree": 2, "disagree": 0}, "on_each_pair's_order": {"agree": 1, "disagree": 0}}, "all methods": {"on_each_member's_sign": {"agree": 2, "disagree": 0}, "on_each_pair's_order": {"agree": 1, "disagree": 0}}, "rev-vdW-DF2 against r²SCAN+rVV10": {"on_each_member's_sign": {"agree": 2, "disagree": 0}, "on_each_pair's_order": {"agree": 1, "disagree": 0}, "mean_difference": 1.28, "mean_absolute_difference_as_percent_of_the_mean_size": 17.2, "mean_absolute_difference_in_changes_between_members_as_percent_of_their_mean_size": 16.5}, "RPBE against r²SCAN+rVV10": {"on_each_member's_sign": {"agree": 2, "disagree": 0}, "on_each_pair's_order": {"agree": 1, "disagree": 0}, "mean_difference": 3.44, "mean_absolute_difference_as_percent_of_the_mean_size": 46.4, "mean_absolute_difference_in_changes_between_members_as_percent_of_their_mean_size": 51.0}}}]}